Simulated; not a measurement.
{"fragment": "CH3C(CH)OH", "formula": "C3H5O", "face": "NiSi₂(111)", "about": "Part of a network of reactions for the thermal atomic layer deposition of NiSi2 on itself. The slab was cut from the crystal at rev-vdW-DF2's lattice (a = 5.437 Å), and is 10.9 Å thick, with its lowest 50% of atoms held and Si outermost. In rev-vdW-DF2 it had the lowest surface energy of 18 endings of 9 low-index faces that aren't polar, each in its smallest cell, at chemical potentials midway between those of the film's equilibria with its two neighbouring solids. In rev-vdW-DF2's tests of this slab with Cl, CO and an adatom, a finer k-mesh than the energies' moved an energy of adsorption by up to 0.02 eV (2.5%), a wider cell (where the site was the same) by 0.009 eV (1.1%), and more held layers by 0.01 eV (1.2%), where the percentages are of those energies' mean size.", "method": "Plane-wave PAW DFT. rev-vdW-DF2 made the structures and vibrations, from starts that learned potentials proposed, and r²SCAN+rVV10, optB88-vdW and RPBE are single points on those structures. optB88-vdW is close kin to rev-vdW-DF2, so their agreement shows little, and RPBE has no dispersion, so it binds large fragments too weakly. A star marks what is adsorbed. Each fragment is alone in its cell on a clean face, where a film that grows is crowded and rough. Energies are electronic, with no zero-point energy unless they say so. The slab is Ni36Si72, with its lowest 54 atoms held, in a cell of 1.15 nm² by 30 Å, with a dipole correction. Its k-mesh is 2×2 shifted for structures and 3×3 shifted for energies, which are extrapolated from a Gaussian smearing of 0.2 eV. Each energy had a search for lower electronic states. rev-vdW-DF2's also tested for a magnet, and the other methods have spin only where it found one. Free molecules and solids were relaxed in rev-vdW-DF2 too, in cells and meshes of their own, and each method has one cutoff for them and the slab. Atoms count as bonded within 1.22 times the sum of their covalent radii plus 0.1 Å, and hollows of different stacking aren't told apart. Wavenumbers are with the slab held still, so by the reduced mass the stretch of a bond to one of its atoms is too low, by up to about half where that atom is much the lighter.", "search": "The learned potential PET-MAD relaxed 112 starts, which were made by docking it at random sites. It then tried 64 changes to the lowest. Another learned potential relaxed 144 more starts. DFT relaxed 3 of the proposed structures.", "known_errors": ["Against 9 binding energies of H, O and small molecules on Ru, Rh and Ir, derived from measurements, the mean absolute error was 0.33 eV (29% of the mean size) in rev-vdW-DF2, 0.49 (43%) in r²SCAN+rVV10, 0.33 (29%) in optB88-vdW and 0.29 (25%) in RPBE. In rev-vdW-DF2, all of them were too strong. RPBE's error is mostly that of NH₃ and two alkanes, which it binds too weakly or not at all. In rev-vdW-DF2, 7 differences between them of over 0.2 eV (0.61 on average) were 25% off, and 100% had the right sign. So rev-vdW-DF2 missed our pass mark (0.2 eV and 25%, with differences under 50% off and 85% right in sign). Trends between faces are barely tested. No measured case had a halogen, a precursor or a large ligand, or was on Mo or a compound.", "A random 75 early fragments were searched again, about three times as hard and from another seed. In rev-vdW-DF2 that found a state over 0.1 eV lower (3% of a mean formation energy) in 6 of them, by at most 0.8 eV. The larger ones among them had had about 50 to 65 starts on PET-MAD, where later ones have 112."], "first_starts_that_became_something_else_on_PET-MAD": {"CH3CCH* + OH*": 2}, "formation_energy_eV": {"reaction": "3 CH4(g) + H2O(g) → CH3C(CH)OH* + 4.5 H2(g)", "rev-vdW-DF2": 2.71, "r²SCAN+rVV10": 2.96, "optB88-vdW": 2.62, "RPBE": 3.61, "range": "0.99 eV, 33% of their mean size (0.34 eV without RPBE)", "signs": "agree"}, "in_rev-vdW-DF2": {"bonded": "C to 1 Si", "bonds_to_the_slab_Å": {"C1–Si(s)": [1.84]}, "own_bonds_Å": {"C1–H2": 1.1, "C1–C3": 1.36, "C3–C4": 1.5, "C4–H5": 1.1, "C4–H6": 1.1, "C4–H7": 1.09, "C3–O8": 1.35, "O8–H9": 0.99}, "bader_charge_e": -0.68, "bader_charges_e": {"C1": -0.78, "H2": 0.03, "C3": 0.54, "C4": 0.04, "H5": 0.03, "H6": 0.03, "H7": 0.02, "O8": -1.1, "H9": 0.53}, "work_function_eV": {"clean": 4.74, "with_it": 4.5}, "largest_move_of_a_slab_atom_Å": 0.06, "poses_and_their_eV_above_it_on_the_structures_mesh": [["C to 1 Si", 0.0], ["C to 1 Si", 0.03], ["C to 1 Ni and 1 Si; C to 1 Si", 0.52]], "structure_Å": "C1 0.00 0.00 1.89; H2 0.91 -0.53 2.18; C3 -0.78 0.45 2.91; C4 -0.45 0.25 4.35; H5 -1.26 -0.31 4.85; H6 -0.38 1.23 4.86; H7 0.49 -0.29 4.48; O8 -1.94 1.12 2.77; H9 -2.15 1.24 1.81; Si(s) -0.21 0.13 0.06"}, "run_times": ["a search for a fragment's poses with the learned potential PET-MAD (117 atoms): 1,032 s on 16 vCPUs (AMD EPYC).", "relaxations with a learned potential, and not DFT (117 atoms): 30 s on one shared H100.", "rev-vdW-DF2 relaxation of a slab, 4 runs (108 to 117 atoms): 33 to 501 s each on 16 vCPUs (AMD EPYC, Intel Xeon).", "rev-vdW-DF2 single point on a slab, with a search for lower electronic states, 3 runs (108 to 117 atoms): 26 to 335 s each on 16 vCPUs (AMD EPYC).", "r²SCAN+rVV10 single point on a slab, with a search for lower electronic states, 2 runs (108 to 117 atoms): 154 to 298 s each on 16 vCPUs (AMD EPYC, Intel Xeon).", "optB88-vdW single point on a slab, with a search for lower electronic states, 2 runs (108 to 117 atoms): 47 to 92 s each on 16 vCPUs (AMD EPYC).", "RPBE single point on a slab, with a search for lower electronic states, 2 runs (108 to 117 atoms): 34 to 44 s each on 16 vCPUs (AMD EPYC).", "rev-vdW-DF2 force constants of an adsorbate by finite differences in the DFT code, 2 runs (117 atoms): 571 to 1,244 s each on 16 vCPUs (AMD EPYC, Intel Xeon)."]}